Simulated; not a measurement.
{"formula": "MgZnMn4S8", "space_group": "I-4m2", "property": "phonon spectrum", "method": {"name": "harmonic phonons by finite displacements in r²SCAN", "program": "Our DFT code for the forces and phonopy 4.13 for the interpolation, with our own scripts for the force constants and sums", "known_error": "In our tests of r²SCAN, 11 of 136 crystals with a measured structure had an imaginary mode, and in 7 crystals whose lowest mode was at 20i to 73i cm⁻¹, VASP's lay within 9 cm⁻¹ of it."}, "notes": ["The electrons are smeared by 0.15 eV, which weakens any anomaly that comes from the Fermi surface.", "The zone's boundary is listed only where a wave doubles the cell.", "r²SCAN can invent an imaginary mode in a magnetic metal: in our test it gave a stable ferromagnet (hcp Co) a large one, in two programs.", "The k-points can move a metal's low modes far: in our tests a denser mesh raised one by half in one metal, and made a large imaginary one real in another.", "A negative frequency is an imaginary one.", "Wavevectors q are in the reciprocal axes of the conventional cell.", "The remaining notes are on the crystal's structure and ground state.", "Without a U, r²SCAN can turn an insulating sulfide or selenide with moments into a metal, as r²SCAN did GaV₄S₈ in our tests, though most such metals had no gap in HSE06 either.", "r²SCAN can give a metal moments that are too large, or that the real one lacks, and can choose the wrong order."], "caution": "Some of these results are doubtful; see the notes after them.", "structure": {"cell": {"a": 7.39, "c": 9.632}, "sites": [["Mg", "2a", 0, 0, 0], ["Zn", "2c", 0, 0.5, 0.25], ["Mn", "8i", 0.2504, 0, 0.3752], ["S", "8i", 0.2302, 0, 0.6204], ["S", "8i", 0.2759, 0, 0.1325]], "relaxed_in": "r²SCAN", "starting_structure": "a calculated one from the Materials Project"}, "values": {"has_imaginary_modes": null, "highest_frequency_cm-1": 392, "optical_frequencies_at_gamma_cm-1": [71, 93, 93, 99, 104, 108, 108, 110, 117, 117, 133, 141, 163, 175, 175, 209, 209, 214, 218, 235, 235, 235, 236, 240, 243, 243, 260, 276, 276, 294, 310, 321, 322, 322, 353, 370, 372, 375, 375], "frequencies_at_zone_boundary_cm-1": {"q = (1/2, 0, 1/2)": [29, 49, 62, 86, 93, 112, 115, 117, 124, 135, 140, 146, 150, 158, 168, 174, 179, 189, 191, 204, 209, 211, 220, 225, 229, 232, 235, 238, 245, 246, 258, 270, 288, 298, 310, 321, 325, 350, 360, 371, 376, 390], "q = (0, 0, 1)": [64, 72, 72, 89, 89, 94, 108, 120, 120, 132, 132, 138, 148, 150, 162, 176, 185, 185, 193, 202, 209, 209, 229, 229, 236, 238, 238, 241, 243, 255, 264, 267, 267, 282, 321, 321, 329, 337, 352, 376, 376, 378], "q = (1/2, 1/2, 0)": [77, 80, 84, 87, 112, 114, 118, 123, 127, 138, 141, 145, 146, 162, 167, 169, 171, 171, 182, 191, 196, 208, 222, 226, 234, 235, 241, 241, 242, 253, 267, 282, 291, 295, 320, 323, 328, 339, 354, 357, 388, 392]}, "dispersion_cm-1": {"(ζ, 0, 0)": {"ζ = 0": [0, 0, 0, 71, 93, 93, 99, 104, 108, 108, 110, 117, 117, 133, 141, 163, 175, 175, 209, 209, 214, 218, 235, 235, 235, 236, 240, 243, 243, 260, 276, 276, 294, 310, 321, 322, 322, 353, 370, 372, 375, 375], "ζ = 5/12*": [-35, 58, 78, 93, 94, 103, 105, 109, 114, 123, 131, 140, 156, 161, 165, 168, 180, 182, 190, 204, 208, 211, 217, 221, 226, 226, 236, 237, 252, 254, 271, 280, 285, 304, 319, 323, 326, 349, 357, 369, 376, 390], "ζ = 1/2": [-38, 71, 82, 95, 101, 104, 109, 111, 118, 130, 136, 143, 156, 161, 169, 176, 183, 184, 185, 199, 208, 211, 216, 222, 225, 229, 234, 238, 251, 253, 272, 275, 281, 301, 320, 323, 326, 346, 356, 369, 376, 391], "ζ = 1": [64, 72, 72, 89, 89, 94, 108, 120, 120, 132, 132, 138, 148, 150, 162, 176, 185, 185, 193, 202, 209, 209, 229, 229, 236, 238, 238, 241, 243, 255, 264, 267, 267, 282, 321, 321, 329, 337, 352, 376, 376, 378]}, "(ζ, ζ, 0)": {"ζ = 0": [0, 0, 0, 71, 93, 93, 99, 104, 108, 108, 110, 117, 117, 133, 141, 163, 175, 175, 209, 209, 214, 218, 235, 235, 235, 236, 240, 243, 243, 260, 276, 276, 294, 310, 321, 322, 322, 353, 370, 372, 375, 375], "ζ = 1/4*": [47, 49, 63, 84, 99, 101, 107, 110, 118, 124, 127, 134, 146, 151, 156, 165, 173, 186, 194, 200, 208, 212, 219, 224, 224, 233, 239, 244, 253, 254, 270, 281, 295, 301, 319, 323, 325, 350, 361, 362, 384, 386], "ζ = 1/2": [77, 80, 84, 87, 112, 114, 118, 123, 127, 138, 141, 145, 146, 162, 167, 169, 171, 171, 182, 191, 196, 208, 222, 226, 234, 235, 241, 241, 242, 253, 267, 282, 291, 295, 320, 323, 328, 339, 354, 357, 388, 392]}, "(0, 0, ζ)": {"ζ = 0": [0, 0, 0, 71, 93, 93, 99, 104, 108, 108, 110, 117, 117, 133, 141, 163, 175, 175, 209, 209, 214, 218, 235, 235, 235, 236, 240, 243, 243, 260, 276, 276, 294, 310, 321, 322, 322, 353, 370, 372, 375, 375], "ζ = 1/2*": [53, 53, 70, 86, 86, 88, 97, 106, 116, 116, 126, 126, 131, 134, 147, 176, 188, 188, 208, 212, 212, 226, 226, 227, 228, 233, 240, 240, 244, 255, 267, 267, 282, 299, 310, 323, 323, 345, 368, 375, 375, 376], "ζ = 1": [64, 72, 72, 89, 89, 94, 108, 120, 120, 132, 132, 138, 148, 150, 162, 176, 185, 185, 193, 202, 209, 209, 229, 229, 236, 238, 238, 241, 243, 255, 264, 267, 267, 282, 321, 321, 329, 337, 352, 376, 376, 378]}}, "density_of_states": {"bin_width_cm-1": 20, "percent_of_modes": [0, 1, 2, 3, 6, 9, 6, 6, 7, 6, 7, 12, 6, 5, 4, 3, 5, 4, 4, 3], "percent_imaginary": 0.3}, "mean_frequency_cm-1": null, "zero_point_energy_meV_per_atom": null, "vibrational_entropy_J_per_K_mol_atoms": null, "isochoric_heat_capacity_J_per_K_mol_atoms": null}, "ground_state": {"method": "r²SCAN", "program": "our DFT code", "energy_above_hull_meV_per_atom": 54, "magnetic_order": "antiferromagnetic", "kind_of_order_is_decided_in_this_method": false}, "notes_on_the_results": {"notes": ["The force constants are from frozen waves at 4 distinct wavevectors, on a superlattice that is at least 14 Å across. The softest waves were calculated again with more k-points. One more wave was calculated, where the interpolation was imaginary. One further wave was calculated apart, and the interpolation doesn't use it.", "It isn't settled whether any mode is imaginary. The lowest calculated mode is 38i cm⁻¹ at q = (1/2, 0, 0). That mode's stiffness is within the calculation's noise of zero. It has 50% of its kinetic energy on S, 35% on Mn and 10% on Zn, and moves the atoms mostly perpendicular to c.", "The sums over the modes don't count as values, since they need every mode to be real, which is in doubt. With every imaginary mode, which is 0.3% of all, taken as a real one of the same size, the sums over the zone give a mean frequency of 210 cm⁻¹, a zero-point energy of 39.1 meV per atom, and at 298 K an entropy of 28.8 and a heat capacity of 22.6 J/(K·mol of atoms).", "The forces are those of its calculated antiferromagnetic order at 0 K.", "The dispersion's lines are in the reciprocal axes of the conventional cell, and run from Γ up to the wave that doubles the primitive cell. A point with * is interpolated, which is least sure for the lowest branches, and can make a real mode imaginary. Here the interpolation may well make the lowest modes too soft.", "The remaining notes are on the crystal's structure and ground state.", "The crystal's relaxation began in space group F-43m with 14 atoms in the primitive cell, and didn't keep that symmetry.", "Another structure of this formula, one from the Materials Project in space group I-4m2 too but with its atoms arranged differently, lies 11 meV per atom below the crystal.", "The magnetic order is undecided, since the lowest states are too close to rank with confidence.", "Against the structure on which the magnetic orders were first compared, the lowest one's relaxation strains the crystal by up to 5.8% and shifts atoms by up to 0.05 Å."]}, "run_times": {"this_property": ["Our DFT code, r²SCAN single point, 126 runs (spin-polarised): from 14 s (14 atoms, 144 k-points) to 8.1 min (84 atoms, 27 k-points) on 16 vCPUs, summing to 5.2 h.", "phonopy, phonon spectrum and thermal properties from given force constants (14 atoms): 2 s on 4 vCPUs (Intel Xeon).", "phonopy, phonon density of states from given force constants (14 atoms): 2 s on 4 vCPUs (Intel Xeon).", "phonopy, phonon dispersion from given force constants (14 atoms): 1 s on 4 vCPUs (Intel Xeon).", "Together these used 83 vCPU-hours."]}}